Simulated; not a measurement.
{"formula": "NaInO2", "space_group": "R-3m", "property": "lattice thermal conductivity", "of": {"temperature_K": 300}, "method": {"name": "the phonons' Boltzmann equation with three-phonon, four-phonon and isotope scattering, and wave-like tunnelling between branches, on forces from r²SCAN", "program": "The DFT code, phono3py 4.13 and FourPhonon 1.3, with our own scripts for the force constants", "known_error": "In our test of r²SCAN near 300 K on 44 crystals that are bonded in three dimensions, it lay typically 13% above single crystals' measured values and 50% above polycrystals', and one in ten was off by a factor of 2."}, "notes": ["The conductivity is a mean over directions, for the perfect lattice as it is at 0 K, whether or not that survives to this temperature.", "The force constants were fitted to the forces in 108 randomly displaced supercells, with Born charges found by perturbation theory with r²SCAN.", "The strongest bonds set the cubic forces' share, which says little of a loosely held atom.", "The carriers' medians are weighted by the heat that each mode carries, and that of the free path needn't be the product of the other two. These medians follow whichever modes still carry the heat, so more scattering can raise them.", "The carriers' speed along a direction is only its part that way, and the figures that name no direction are of the mean.", "Branches are counted from the lowest at each wavevector.", "The phonons' mesh has 3,969 wavevectors, and a listed mode's share of the heat is that of all its equivalent wavevectors together. The modes nearest Γ also stand for the longer waves that the mesh misses, so their shares, and those of the lowest frequencies, depend on the mesh.", "Tunnelling between branches is in the conductivity, and is left out of the shares of the heat and of the medians.", "The grains' walls are taken to scatter every phonon. The values by axis within one grain include tunnelling.", "The crystal is taken as perfectly ordered, and any mixing of its elements on one kind of site, as in a solid solution, would usually lower the conductivity, and greatly if their masses differ widely.", "Wavevectors q are in the reciprocal axes of the conventional cell.", "The remaining notes are on the crystal's structure and ground state.", "The gap in r²SCAN is typically 20 to 30% too narrow, by our tests."], "caution": "The crystal's structure or ground state is in some doubt; see the notes after the results.", "structure": {"cell": {"a": 3.241, "c": 16.317}, "sites": [["Na", "3a", 0, 0, 0], ["In", "3b", 0, 0, 0.5], ["O", "6c", 0, 0, 0.2381]], "relaxed_in": "r²SCAN", "starting_structure": "a calculated one from the Materials Project"}, "values": {"conductivity_W_per_m_K": 11, "conductivity_by_axis_W_per_m_K": {"a": 14, "b": 14, "c": 5.4}, "isotopically_pure_conductivity_W_per_m_K": 11, "conductivity_in_100_nm_grains_W_per_m_K": 7.8, "conductivity_by_axis_within_one_100_nm_grain_W_per_m_K": {"a": 10, "b": 10, "c": 3.2}, "frequency_below_which_heat_is_carried_in_100_nm_grains_cm-1": {"50%": 120, "90%": 214}, "percent_of_heat_by_the_lowest_three_branches_in_100_nm_grains": 78, "lattice_thermal_diffusivity_mm2_per_s": 4.0, "isochoric_heat_capacity_MJ_per_m3_K": 2.79, "heat_carriers": {"median_free_path_nm": 30, "median_speed_km_per_s": 3.3, "median_lifetime_ps": 8.0, "percent_of_heat_capacity_that_carries_half_the_heat": 1.9}, "heat_carriers_along_the_best_direction": {"median_speed_km_per_s": 2.7, "median_lifetime_ps": 7.1, "percent_of_heat_capacity_that_carries_half_the_heat": 1.4}, "heat_carriers_along_the_worst_direction": {"median_speed_km_per_s": 2.5, "median_lifetime_ps": 19, "percent_of_heat_capacity_that_carries_half_the_heat": 0.3}, "frequency_below_which_heat_is_carried_cm-1": {"50%": 98, "90%": 192}, "percent_of_heat_by_frequency_cm-1": {"0 to 25": 3, "25 to 50": 20, "50 to 75": 14, "75 to 100": 14, "100 to 125": 13, "125 to 150": 13, "150 to 175": 9, "175 to 200": 5, "200 to 225": 3, "225 to 250": 1, "over 250": 5}, "percent_of_heat_by_branch": {"1": 13, "2": 39, "3": 32, "4": 7, "5": 3, "6": 1, "7 to 12": 5}, "modes_that_carry_the_most_heat": [{"branch": 3, "at": "q = (1/21, 0, 0)", "equivalent_wavevectors": 6, "frequency_cm-1": 37, "speed_km_per_s": 6.5, "lifetime_ps": 67, "percent_of_heat": 5.2}, {"branch": 2, "at": "q = (1/21, 0, 0)", "equivalent_wavevectors": 6, "frequency_cm-1": 21, "speed_km_per_s": 3.7, "lifetime_ps": 83, "percent_of_heat": 2.1}, {"branch": 2, "at": "q = (0, 1/21, 1/3)", "equivalent_wavevectors": 6, "frequency_cm-1": 31, "speed_km_per_s": 3.5, "lifetime_ps": 85, "percent_of_heat": 2.0}, {"branch": 2, "at": "q = (1/21, 0, 1/3)", "equivalent_wavevectors": 6, "frequency_cm-1": 31, "speed_km_per_s": 3.4, "lifetime_ps": 82, "percent_of_heat": 1.9}, {"branch": 3, "at": "q = (0, 0, 1/3)", "equivalent_wavevectors": 2, "frequency_cm-1": 35, "speed_km_per_s": 5.0, "lifetime_ps": 61, "percent_of_heat": 1.4}, {"branch": 3, "at": "q = (1/21, 1/21, 0)", "equivalent_wavevectors": 6, "frequency_cm-1": 63, "speed_km_per_s": 6.2, "lifetime_ps": 22, "percent_of_heat": 1.3}, {"branch": 3, "at": "q = (0, 1/21, 1/3)", "equivalent_wavevectors": 6, "frequency_cm-1": 48, "speed_km_per_s": 5.5, "lifetime_ps": 23, "percent_of_heat": 1.3}, {"branch": 3, "at": "q = (2/21, 1/21, 0)", "equivalent_wavevectors": 12, "frequency_cm-1": 94, "speed_km_per_s": 5.9, "lifetime_ps": 14, "percent_of_heat": 1.3}], "heat_capacity_weighted_anharmonic_linewidth_percent_of_frequency": 2.4, "cubic_forces_at_classical_thermal_displacements_percent_of_harmonic": 20, "four_phonon_percent_of_heat_carrying_phonons_scattering": 7, "tunnelling_percent_of_conductivity": 2}, "ground_state": {"method": "r²SCAN", "program": "dft", "energy_above_hull_meV_per_atom": 0, "magnetic_order": "none"}, "notes_on_the_results": {"notes": ["The conductivity would be 8% higher without four-phonon scattering, and 3% lower in the relaxation-time approximation.", "Our own correction for the longest sound waves, which phono3py's mesh samples poorly, gives 7% of the conductivity.", "By the fitted force constants, the lowest optical mode at Γ is 153 cm⁻¹, moving the atoms mostly perpendicular to c, with 84% of its kinetic energy on Na and 16% on In; and the lowest mode of the waves that double the cell, at q = (0, 0, 3/2), is 62 cm⁻¹, moving the atoms mostly perpendicular to c, with 83% of its kinetic energy on In and 17% on O. A mode can be low because its atoms are heavy, so these shares needn't show which atom is held most loosely.", "A separate calculation of its harmonic spectrum, by frozen waves, found no imaginary mode at its own wavevectors.", "The remaining notes are on the crystal's structure and ground state.", "Learned potentials relaxed some other structures of this formula and put them higher, and DFT didn't calculate them, so one may still be lower."]}, "run_times": {"this_property": ["Drawing of randomly displaced supercells: 1 s on 4 vCPUs (Intel Xeon).", "r²SCAN single point, 112 runs: from 5 s (16 atoms, 2×2×2 k-mesh) to 18 s (32 atoms, 18 k-points) on 4 vCPUs (AMD EPYC), summing to 18 min.", "r²SCAN DFPT permittivity and Born charges with their ground state (4 atoms, 338 k-points, further k-points of its own for the field's response): 7 s on 4 vCPUs (Intel Xeon 6975P-C).", "phono3py and FourPhonon, phonon Boltzmann transport with three-phonon scattering and randomly sampled four-phonon processes, after a fit of force constants to given forces (4 atoms, 3,969 three-phonon q-points): 3.3 min on 16 vCPUs (AMD EPYC).", "Together these used 2.1 vCPU-hours."]}}